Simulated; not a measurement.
{"formula": "ScNi4Ge2", "space_group": "P4_2/mnm", "property": "optical response and colour of a metal", "method": {"name": "r²SCAN", "program": "dft", "known_error": "In our tests on 21 metals, its reflectance near 633 nm missed the measured one by 4 percentage points in the median, but by 19 to 28 in copper, TiN and AuAl₂, and in an earlier test by 38 in VN."}, "notes": ["The spectrum is that of independent particles, without local fields or spin–orbit coupling. The free electrons' damping isn't calculated, but taken as 0.1 eV. The transitions between bands are smeared by 0.1 eV, and their lifetimes, which would smooth peaks and dips, are left out.", "A reflectance is a flat surface's at normal incidence, and the colour is that of its mirror reflection in daylight. They and ε are means over polarisations. The film is free-standing and has that mean ε, and the sunlight is AM1.5G. The sphere is far smaller than the wavelength, and a value for a range is a mean over photon energy.", "The lowest plasmon is taken as the first energy at which ε₁ rises through zero with an ε₂ under 2, or under 5 if that zero is sharp. The strongest peak of energy loss can lie far higher. Over 8 eV ε₁ often grazes zero, so the plasmon can be many eV wide, and another zero could have counted. Its energy hasn't been tested against measurement."], "values": {"unscreened_plasma_energy_of_free_electrons_eV": 3.29, "least_unscreened_plasma_energy_over_polarisations_eV": 2.88, "polarisation_of_plasmon_and_onset": "along c", "lowest_plasmon_eV": 17.95, "interband_onset_eV": null, "reflectance_percent": {"450 nm": 49, "550 nm": 56, "633 nm": 61, "650 nm": 61}, "permittivity_at_633_nm": {"ε1": -6.8, "ε2": 19}, "interband_ε2": {"0.5 eV": 91, "0.75 eV": 64, "1 eV": 35, "1.25 eV": 34, "1.5 eV": 24, "2 eV": 18, "3 eV": 10, "5 eV": 7.3}, "plasmonic_quality_−ε1/ε2_at_633_nm": 0.37, "colour_CIELAB": {"L*": 80, "a*": 3, "b*": 6, "C*": 7}, "sunlight_absorbed_by_an_opaque_piece_percent": 39, "daylight_through_a_10_nm_film_percent": 30, "width_of_hyperbolic_range_eV": 0.0, "absorption_of_a_small_sphere_in_water_um2_per_um3": {"400 to 700 nm": 20, "700 to 1350 nm": 4.9}, "mean_interband_ε2_from_800_to_2500_nm": 46}, "structure": {"cell": {"a": 7.046, "c": 3.72}, "sites": [["Sc", "2a", 0, 0, 0], ["Ni", "8i", 0.1547, 0.5886, 0], ["Ge", "4f", 0.2817, 0.2817, 0]], "relaxed_in": "r²SCAN", "starting_structure": "a calculated one, made by putting other elements into a structure from the Materials Project or the Crystallography Open Database and relaxing it with the learned potential PET-OMat"}, "ground_state": {"method": "r²SCAN", "program": "dft", "energy_above_hull_meV_per_atom": 24, "magnetic_order": "none"}, "notes_on_the_results": {"notes": ["The free electrons' plasma energy is 3.29 eV (2.9 across c and 4.0 along c). The plasmon is given for light polarised along c, where the crystal conducts best. That polarisation's ε₁ first rises through zero at 3.19 eV, but with an ε₂ of 9.1 that is too damped to count as a plasmon. The lowest zero that is sharp, or has little loss, is the plasmon at 17.95 eV.", "For light polarised along c, the ε₂ of the transitions between bands is already over 1 at 0.3 eV, the lowest energy that is looked at, so no onset is given. A clear window, in which it stays under 1 just above the plasmon, is looked for only where the plasmon lies under 5 eV.", "At 633 nm, depending on the polarisation, it reflects 59% across c and 66% along c, a contrast of 7 points.", "The absorption of a small sphere of it in water has no strong, clear peak between 0.5 and 5 eV, but rises to 58 μm² per μm³ by 5 eV. The sphere's plasmon needs ε₁ near −3.5 and a small ε₂.", "From 4.60 eV to 5.63 eV, ε₁ is negative for one polarisation and positive for another, and that is the widest of several such stretches. But to count as hyperbolic it has to be larger in size than ε₂ in both, and no such range is 0.05 eV wide. Within that stretch it comes nearest at 5.16 eV, where ε is 0.84 + 7.4i across c and −0.79 + 6.7i along c."]}, "run_times": {"this_property": ["r²SCAN single point with independent-particle optics (14 atoms, 288 k-points, 72-point k-mesh for the optics, 223 bands, k·p interpolation between the k-points): 2.9 min on 4 vCPUs (Intel Xeon)."]}}